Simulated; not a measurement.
{"formula": "GdPu2H8", "space_group": "Immm", "property": "Mössbauer parameters", "of": {"nucleus": "155Gd"}, "method": {"name": "r²SCAN", "program": "dft", "known_error": "In our tests its isomer shifts missed 17 measured ones by 0.02 mm/s on average, of a range of 0.7."}, "notes": ["The parameters are for atoms at rest. Velocities are for the γ ray of 86.5 keV. The coupling is eQVzz, for the ground level's tabulated quadrupole moment Q of +1270 mb (Stone, IAEA, INDC(NDS)-0833, 2021).", "The isomer shift is against a source in SmPd₃, from the density at the nucleus by a straight line that is fitted to the measured shifts of 17 sites. Thirteen of those sites are in closely related silicides, and none is in an oxide. In our tests on three metals, Vzz was 0.4 to 1.6 times the measured one.", "Spin–orbit coupling is left out, which can move the gradients at and beside Gd and Pu. In our tests it moved some heavy elements' by next to nothing, and Bi's in Bi₂Se₃ by over half.", "The gradients are those of the magnetic state, whose order, uneven filling of the orbitals or slight distortion can give a site a gradient or an asymmetry that the structure's symmetry forbids.", "The remaining notes are on the crystal's structure and ground state.", "A partly filled 5f shell has several states in r²SCAN, and a calculation can end in one that is up to 0.1 eV per atom above the lowest, with another gap and another ranking of the magnetic orders. In our tests, r²SCAN's volumes for metals with moments on plutonium ran from 6% too small to 10% too large.", "The ground state's moments on plutonium are the spins alone, without the orbital moments that spin–orbit coupling brings. The real moments on plutonium, and their order, may be quite different, and in many such metals they vanish.", "DFT can miss strong correlation in the 5f bands of plutonium, so the real states at the Fermi level may be quite different.", "r²SCAN can give a metal moments that are too large, or that the real one lacks, and can choose the wrong order."], "values": {"sites": {"Gd": {"isomer_shift_mm_per_s": 0.52, "quadrupole_coupling_mm_per_s": 3.68, "Vzz_1e21_V_per_m2": 8.36, "asymmetry": 0.26, "Vzz_axis": "along a"}}}, "structure": {"cell": {"a": 3.765, "b": 5.273, "c": 11.261}, "sites": [["Gd", "2a", 0, 0, 0], ["Pu", "4i", 0, 0, 0.3246], ["H", "4h", 0, 0.2339, 0.5], ["H", "4j", 0.5, 0, 0.1729], ["H", "8l", 0, 0.2617, 0.1547]], "relaxed_in": "r²SCAN", "starting_structure": "a guess, made by putting other elements into another crystal's structure, and relaxing or resizing it with learned potentials"}, "ground_state": {"method": "r²SCAN", "program": "dft", "energy_above_hull_meV_per_atom": 7, "magnetic_order": "antiferromagnetic"}, "notes_on_the_results": {"notes": ["No hyperfine field is given, since in our tests at Eu and Gd its contact part was 3 to 8 times the whole measured field.", "The remaining notes are on the crystal's structure and ground state.", "Spin–orbit coupling takes the ground state's density of states at the Fermi level from 0.30 to 0.41 per eV per atom."]}, "run_times": {"this_property": ["r²SCAN single point with electric field gradients, 2 runs (22 atoms, spin-polarised): 1.7 min (420 k-points) and 3.0 min (864 k-points) on 16 vCPUs (Intel Xeon)."]}}